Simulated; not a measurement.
{"formula": "MgHgZn2S4", "space_group": "I-42m", "property": "band gap", "method": {"name": "HSE06, without phonons or spin–orbit coupling, but for the values that name the coupling", "program": "dft", "known_error": "In our tests on 150 semiconductors to which it gave 1 to 4 eV, HSE06 missed the measured gap by 0.3 eV on average, and was up to about 1 eV too narrow in ionic ones."}, "notes": ["The change that spin–orbit coupling makes to the gap is from HSE06 made self-consistent with it."], "values": {"band_gap_eV": 2.68, "gap_type": "direct", "valence_top_at": "Γ", "conduction_bottom_at": "Γ", "least_direct_gap_eV": 2.68, "band_gap_with_spin_orbit_eV": 2.66, "least_direct_gap_with_spin_orbit_eV": 2.66}, "structure": {"cell": {"a": 5.544, "c": 11.337}, "sites": [["Mg", "2a", 0, 0, 0], ["Hg", "2b", 0, 0, 0.5], ["Zn", "4d", 0, 0.5, 0.25], ["S", "8i", 0.2406, 0.2406, 0.1358]], "relaxed_in": "r²SCAN", "starting_structure": "a calculated one from the Alexandria database"}, "ground_state": {"method": "r²SCAN", "program": "dft", "energy_above_hull_meV_per_atom": 31, "band_gap_eV": 2.06, "band_gap_with_spin_orbit_eV": 2.05, "magnetic_order": "none"}, "run_times": {"this_property": ["HSE06 single point with band energies (8 atoms, 75 k-points, bands at 2 k-points): 20 s on 16 vCPUs (AMD EPYC).", "HSE06 single point (8 atoms, 3×3×3 k-mesh): 9 s on 16 vCPUs (AMD EPYC).", "HSE06+SOC single point (8 atoms, 3×3×3 k-mesh): 35 s on 16 vCPUs (AMD EPYC).", "Together these used 17 vCPU-minutes."]}}